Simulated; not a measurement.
{"formula": "LiV3O8", "space_group": "P2_1/m", "property": "the optical frequencies, with the atoms that move in each", "method": {"name": "lattice dynamics at Γ, starting from the crystal as relaxed in PBE", "program": "our DFT code", "run_in": "PBE", "as_run": ["Our DFT code calculated the vibrations at Γ by perturbation theory in PBE, for the relaxed crystal."], "in_general": "The harmonic frequencies at the zone centre of the primitive cell are calculated in the ground state's own method and magnetic order, for a metal or an insulator. They leave out the longitudinal shift, anharmonicity and the rest of the zone, so they can't show that a crystal is stable. Against 15 or more crystals' measurements, r²SCAN's and HSE06's highest frequency was typically 2 or 3% off, more if soft. Our DFT code gives the force constants, or VASP the forces on displaced atoms, from which our own scripts take them. The scripts impose the crystal's symmetry and the acoustic sum rule, and find the modes.", "caveats": ["An imaginary frequency means that in PBE the crystal would distort along that vibration."]}, "notes": ["Our DFT code calculated the vibrations at Γ by perturbation theory in PBE, for the relaxed crystal."], "caution": "Some of these results are doubtful; see the notes after them.", "structure": {"cell": {"a": 6.888, "b": 3.575, "c": 11.893, "beta": 104.75}, "sites": [["Li", "2e", 0.1793, 0.25, 0.1825], ["V", "2e", 0.693, 0.25, 0.0376], ["V", "2e", 0.7287, 0.25, 0.3089], ["V", "2e", 0.8756, 0.25, 0.582], ["O", "2e", 0.0495, 0.25, 0.4277], ["O", "2e", 0.1843, 0.25, 0.6751], ["O", "2e", 0.3953, 0.25, 0.9603], ["O", "2e", 0.5037, 0.25, 0.2273], ["O", "2e", 0.6776, 0.25, 0.4544], ["O", "2e", 0.7755, 0.25, 0.6908], ["O", "2e", 0.8186, 0.25, 0.9391], ["O", "2e", 0.8642, 0.25, 0.1724]], "relaxed_in": "PBE", "starting_structure": "a calculated one from the Materials Project"}, "values": {"lowest_optical_vibration_at_Γ_in_cm⁻¹": -73, "highest_vibration_at_Γ_without_the_longitudinal_shift_in_cm⁻¹": 1024}, "notes_on_the_results": {"notes": ["Optical vibrations at Γ in cm⁻¹, each with the element that has the largest share of its kinetic energy: 73i (95% Li), 71i (93% Li), 41 (79% V), 58 (74% V), 66 (59% O), 75 (50% V), 83 (63% V), 108 (63% V), 125 (75% V), 136 (50% O), 137 (46% O), 161 (61% V), 168 (63% Li), 172 (58% Li), 186 (46% O), 191 (60% O), 198 (78% O), 202 (56% O), 208 (60% O), 217 (63% O), 230 (58% O), 235 (81% O), 236 (76% Li), 238 (95% O), 239 (77% O), 239 (59% O), 250 (78% O), 250 (51% O), 255 (77% O), 258 (75% O), 261 (86% O), 274 (76% O), 277 (59% O), 280 (66% O), 291 (86% O), 298 (62% O), 302 (93% O), 305 (92% O), 307 (91% O), 311 (79% O), 322 (69% O), 371 (83% O), 372 (86% O), 424 (96% O), 428 (88% O), 430 (96% O), 456 (86% O), 461 (88% O), 468 (97% O), 474 (79% O), 492 (84% O), 494 (84% O), 519 (100% O), 543 (75% O), 571 (69% O), 587 (99% O), 596 (67% O), 622 (99% O), 700 (86% O), 704 (80% O), 711 (97% O), 787 (74% O), 804 (82% O), 943 (75% O), 959 (75% O), 973 (75% O), 978 (74% O), 1012 (74% O), 1024 (74% O). In a polar crystal these are the transverse frequencies.", "An imaginary frequency means that in PBE the crystal would distort along that vibration. Moving the atoms along the vibration at 73i cm⁻¹ would lower the space group to P-1.", "With an imaginary vibration, no element's frequency in step with its copies is given, nor the root mean square of all."]}, "run_times": {"this_calculation": ["Our DFT code, PBE DFPT Γ-point phonons with their ground state (24 atoms, 60 k-points): 14 min on 16 vCPUs (Intel Xeon)."]}}